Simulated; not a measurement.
{"step": "Al(acac)* → Al* + acac*", "abbreviations": {"acac": "acetylacetonate, C5H7O2"}, "face": "θ-CuAl₂(101)", "about": "Part of a network of reactions for the thermal atomic layer deposition of CuAl2 on itself. The slab was cut from the crystal at rev-vdW-DF2's lattice (a = 6.044, c = 4.870 Å), and is 6.3 Å thick, with its lowest 42% of atoms held and Al and Cu outermost. In rev-vdW-DF2 its surface energy is 20% above that of the lowest face that was tried, (001), at chemical potentials midway between those of the film's equilibria with its two neighbouring solids. In rev-vdW-DF2's tests of this slab with Cl, CO and an adatom, a finer k-mesh than the energies' moved an energy of adsorption by up to 0.03 eV (2.5%), a wider cell (where the site was the same) by 0.01 eV (1.1%), and more held layers by 0.11 eV (10.4%), where the percentages are of those energies' mean size. By rev-vdW-DF2's static energies this ending would take up more Al even at the film's Al-poor limit, so a lone fragment here binds to a face that would probably be partly covered. The film is taken to be this form of the crystal, though it may grow in another, or be amorphous.", "method": "Plane-wave PAW DFT in our DFT code. rev-vdW-DF2 made the structures and vibrations, from starts that learned potentials proposed, and r²SCAN+rVV10, optB88-vdW and RPBE are single points on those structures. optB88-vdW is close kin to rev-vdW-DF2, so their agreement shows little, and RPBE has no dispersion, so it binds large fragments too weakly. A star marks what is adsorbed. Each fragment is alone in its cell on a clean face, where a film that grows is crowded and rough. Energies are electronic, with no zero-point energy unless they say so. The slab is Al48Cu24, with its lowest 30 atoms held, in a cell of 1.41 nm² by 25 Å, with a dipole correction. Its k-mesh is 2×2 shifted for structures and 3×3 shifted for energies, which are extrapolated from a Gaussian smearing of 0.2 eV. Each energy had a search for lower electronic states. rev-vdW-DF2's also tested for a magnet, and the other methods have spin only where it found one. Wavenumbers are with the slab held still, so by the reduced mass the stretch of a bond to one of its atoms is too low, by up to about half where that atom is much the lighter. Reactants and products are each at their lowest found, and apart, from runs that aren't among those timed here. Atoms count as bonded within 1.22 times the sum of their covalent radii plus 0.1 Å, and hollows of different stacking aren't told apart.", "search": "The learned potential PET-MAD began 32 scans, and refined the lowest, which it also tried at 24 other places. Another learned potential climbed from 32 copies of the lowest tops. DFT tried 3 of the lowest paths, and a lower one may exist. Moves between sites and conformers are taken to be faster than the step. One calculator jumped between all these structures, which is the likely cause of any warning on its trajectory's energy.", "known_errors": ["Against 15 barriers of small molecules on Ru, Rh, Ir and NiAl, derived from measurements (three are those of functionals that match molecular beams, one of them RPBE), the mean absolute error was 0.41 eV (46% of the mean size) in rev-vdW-DF2, 0.50 (55%) in r²SCAN+rVV10, 0.35 (39%) in optB88-vdW and 0.16 (18%) in RPBE. On average rev-vdW-DF2 put the 7 from the gas 0.56 eV (77%) too low, the 5 splittings on the surface 0.29 eV (31%) too low and the 3 recombinations 0.28 eV (22%) too high. In rev-vdW-DF2, 29 differences between them of over 0.2 eV (0.87 on average) were 58% off, and 86% had the right sign. So rev-vdW-DF2 missed our pass mark (0.2 eV and 25%, with differences under 50% off and 85% right in sign). RPBE met it. Trends between faces are barely tested. No measured case had a halogen, a precursor or a large ligand, or was on Mo or a silicide.", "In all 26 whole reactions that were checked against tabulated enthalpies (of metal halides, carbonyls and RuO₄), all four methods put the way from the gaseous precursor to the film too far uphill, by a mean 1.6 to 1.9 eV a molecule (47% to 57% of the mean size). Their spread doesn't show this error, and how it's shared among the steps is unknown.", "A random 162 steps were searched again on PET-MAD alone, about three times as hard and from another seed. In rev-vdW-DF2 its top was over 0.1 eV lower (about 14% of a typical barrier) in 24, and that much higher in 11. Only 10 of the lower ones were converged saddles that lead to the products, and those were at most 0.5 eV lower.", "As a test of the program alone, VASP made r²SCAN+rVV10 single points on the same structures for 1099 steps of smaller fragments without spin. Its barriers differed from our DFT code's by a mean 0.004 eV (0.6% of their mean size), and by at most 0.03."], "outcome": "The top is a saddle that was converged on DFT's forces, with a negative curvature along its mode. DFT relaxations from its two sides gave the structures before and after it. Those could stop at 0.05 eV/Å, so either may be a shelf and no true minimum. It's the highest point of a path of several stages, not all of which DFT followed.", "top_above_the_reactants_eV": {"rev-vdW-DF2": 0.75, "r²SCAN+rVV10": 0.98, "optB88-vdW": 0.71, "RPBE": 0.58, "range": "0.40 eV, 53% of their mean size (0.27 eV without RPBE)"}, "reaction_energy_eV": {"rev-vdW-DF2": 0.12, "r²SCAN+rVV10": 0.12, "optB88-vdW": 0.15, "RPBE": -0.15, "range": "0.30 eV, 222% of their mean size (0.03 eV without RPBE)", "signs": "differ, but only by RPBE's"}, "rates": {"about": "By transition-state theory, at kT/h over the highest in free energy of the top and the two sides, with no tunnelling, diffusion or count of equivalent paths. Where two fragments meet, a constant is per site, and is to be multiplied by both coverages. The adsorbate's atoms vibrate harmonically on a rigid slab, with imaginary modes and those under 50 cm⁻¹ raised to that, which understates the entropy of what is loosely bound.", "°C": [200, 300, 400], "forward": {"rev-vdW-DF2_zero_point_change_to_the_top_eV": -0.01, "rev-vdW-DF2_prefactor_over_the_top_at_300_°C_per_s": "6.3e+13", "log10_rate_constant_per_s": {"rev-vdW-DF2": [5.9, 7.3, 8.3], "r²SCAN+rVV10": [3.5, 5.3, 6.6], "optB88-vdW": [6.3, 7.6, 8.6], "RPBE": [7.6, 8.8, 9.6], "range": [4.1, 3.5, 3.0], "range_without_RPBE": [2.8, 2.3, 2.0]}}, "backward": {"rev-vdW-DF2_zero_point_change_to_the_top_eV": -0.03, "rev-vdW-DF2_prefactor_over_the_top_at_300_°C_per_s": "5.7e+12", "log10_rate_constant_per_s": {"rev-vdW-DF2": [6.3, 7.5, 8.3], "r²SCAN+rVV10": [3.9, 5.5, 6.6], "optB88-vdW": [7.0, 8.0, 8.7], "RPBE": [5.2, 6.5, 7.5], "range": [3.1, 2.5, 2.1], "range_without_RPBE": [3.1, 2.5, 2.1]}}}, "in_rev-vdW-DF2": {"apart": {"Al(acac)*": "Al to 2 Al and 1 Cu; C to 1 Al and 1 Cu; O to 1 Al", "Al*": "Al to 5 Al and 1 Cu", "acac*": "O to 1 Al (×2)"}, "along_the_path": {"before": {"eV_against_the_top_on_the_structures_mesh": 0.0, "parting_Al1–O7_Å": 2.08, "bonded": "Al to 2 Al and 2 Cu; O to 1 Al (×2)"}, "top": {"eV_against_the_top_on_the_structures_mesh": 0.0, "parting_Al1–O7_Å": 2.24, "bonded": "Al to 2 Al and 2 Cu; O to 1 Al (×2)"}, "after": {"eV_against_the_top_on_the_structures_mesh": -0.67, "parting_Al1–O7_Å": 4.69, "bonded": "Al to 5 Al and 1 Cu; O to 1 Al (×2)"}}, "at_the_top": {"bonds_to_the_slab_Å": {"Al1–Cu(s)": [2.58, 2.83], "Al1–Al(s)": [2.6, 3.14], "O7–Al(s)": [1.96], "O15–Al(s)": [1.85]}, "own_bonds_Å": {"C2–C6": 1.49, "Al1–O7": 2.24, "C6–O7": 1.32, "C6–C8": 1.39, "C8–C10": 1.41, "C10–C11": 1.49, "C10–O15": 1.29}, "bader_charge_e": -0.49, "bader_charges_e": {"Al1": 0.64, "C2": 0.01, "C6": 0.64, "O7": -1.39, "C8": -0.03, "C10": 0.73, "C11": 0.01, "O15": -1.32}, "work_function_eV": {"clean": 4.6, "with_it": 3.65}, "d_band_centre_of_the_bonded_atoms_when_clean_eV": -3.3, "largest_move_of_a_slab_atom_Å": 0.57, "wavenumbers_cm-1": "55i 36 41 61 98 112 131 140 154 182 198 223 225 265 405 430 508 541 617 659 789 922 933 994 1001 1006 1007 1163 1267 1326 1344 1348 1395 1405 1411 1420 1464 1533 2895 2920 2939 2988 3048 3055 3115", "structure_Å": "Al1 0.00 0.00 1.20; C2 1.63 -2.44 3.36; H3 1.41 -3.27 2.66; H4 0.65 -1.97 3.58; H5 2.06 -2.85 4.28; C6 2.52 -1.45 2.70; O7 2.02 -0.85 1.64; C8 3.79 -1.14 3.19; H9 4.13 -1.66 4.09; C10 4.61 -0.14 2.65; C11 5.89 0.26 3.32; H12 6.73 0.00 2.66; H13 6.02 -0.22 4.29; H14 5.92 1.36 3.43; O15 4.34 0.48 1.55; Al(s) 0.58 -0.70 -1.23; Cu(s) 1.32 1.61 -0.32; Cu(s) -1.38 -2.03 -0.21; Al(s) -2.89 0.02 -0.03; Al(s) 3.10 0.01 0.26"}}, "run_times": ["a search for a fragment's poses with the learned potential PET-MAD (87 atoms): 792 s on 16 vCPUs (AMD EPYC).", "a search for a step's saddles with the learned potential PET-MAD (87 atoms): 1,871 s on 16 vCPUs (AMD EPYC).", "rev-vdW-DF2 search for a saddle and its ends in our DFT code, with the learned potential PET-MAD choosing the steps, 2 runs (87 atoms): 779 to 870 s each on 16 vCPUs (AMD EPYC).", "rev-vdW-DF2 relaxation of a slab in our DFT code (72 atoms): 53 s on 16 vCPUs (Intel Xeon).", "rev-vdW-DF2 single point on a slab in our DFT code, with a search for lower electronic states, 3 runs (72 to 87 atoms): 18 to 848 s each on 16 vCPUs (AMD EPYC, Intel Xeon).", "r²SCAN+rVV10 single point on a slab in our DFT code, with a search for lower electronic states, 2 runs (72 to 87 atoms): 298 to 322 s each on 16 vCPUs (AMD EPYC, Intel Xeon).", "optB88-vdW single point on a slab in our DFT code, with a search for lower electronic states, 2 runs (72 to 87 atoms): 32 to 66 s each on 16 vCPUs (AMD EPYC, Intel Xeon).", "RPBE single point on a slab in our DFT code, with a search for lower electronic states, 2 runs (72 to 87 atoms): 27 to 43 s each on 16 vCPUs (AMD EPYC).", "searches for saddles and their ends with a learned potential, and not DFT (87 atoms): 16 s on one shared H100.", "rev-vdW-DF2 force constants of an adsorbate by finite differences in our DFT code, 3 runs (87 atoms): 398 to 481 s each on 16 vCPUs (AMD EPYC)."]}